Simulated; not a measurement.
{"formula": "NbRh3", "space_group": "Pm-3m", "property": "the elastic constants, and the bulk, shear and Young's moduli", "method": {"name": "small strains, starting from the crystal as relaxed in vdW-DF-cx", "program": "VASP 6.6.1", "run_in": "vdW-DF-cx", "as_run": ["VASP strained the relaxed crystal, in vdW-DF-cx."], "in_general": "The cell is strained slightly along each independent direction, its atoms are relaxed, and the elastic constants are read from the stresses, in the ground state's own method and magnetic order. The moduli are Hill's means for a dense polycrystal at 0 K. They say how a perfect crystal gives at first, and nothing of when it yields or breaks. Our DFT code, VASP or ABINIT gives the forces and stresses, and our own scripts fit the constants to them. Outside our DFT code they also relax the atoms, and they correct VASP's stress for its cutoff."}, "notes": ["VASP strained the relaxed crystal, in vdW-DF-cx."], "structure": {"cell": {"a": 3.853}, "sites": [["Nb", "1a", 0, 0, 0], ["Rh", "3c", 0, 0.5, 0.5]], "relaxed_in": "vdW-DF-cx", "starting_structure": "a measured one from the Crystallography Open Database"}, "values": {"bulk_modulus_in_GPa": 279, "shear_modulus_in_GPa": 163, "Young's_modulus_in_GPa": 410}, "notes_on_the_results": {"notes": ["Elastic constants in GPa (atoms relaxed under strains of about 2%): C₁₁ = 440, C₁₂ = 199, C₄₄ = 200.", "A polycrystal, by Hill's mean: bulk modulus 279 GPa, shear modulus 163 GPa, Young's modulus 410 GPa, Poisson's ratio 0.26."]}, "run_times": {"this_calculation": ["The learned potential PET-OMat, finite-difference Hessian to precondition DFT's relaxation, 2 runs (4 atoms): 1 s each on 4 vCPUs (AMD EPYC).", "VASP, vdW-DF-cx relaxation in a fixed cell for the elastic constants, 2 runs (4 atoms, 19×19×19 k-mesh, 1 step): 5.7 to 6.0 min each on 16 vCPUs (AMD EPYC).", "Together these used 3.1 vCPU-hours."]}}